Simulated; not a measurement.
{"formula": "Ca2SnTe3", "space_group": "P-3m1", "property": "spin–orbit splittings at the band edges", "method": {"name": "r²SCAN with spin–orbit coupling", "program": "dft", "known_error": "In our tests on 11 semiconductors with no atom heavier than tellurium, r²SCAN's split-off energies were typically 5% under the measured ones (in Carrier and Wei, arXiv:cond-mat/0403409), while its gaps are usually too narrow, and its spin splittings have had only one test against measurement (Sakano et al., arXiv:1205.3005)."}, "notes": ["The bands, and so the gap, were made self-consistent with spin–orbit coupling, with no atom moved.", "The crystal has an inversion, which with time reversal keeps every level twofold, so no band's spins are split.", "The remaining notes are on the crystal's structure and ground state.", "The gap in r²SCAN+rVV10 is typically 20 to 30% too narrow, by our tests.", "With spin–orbit coupling a gap in r²SCAN+rVV10 is usually too narrow, so it needn't be nearer the real one than the gap without."], "structure": {"cell": {"a": 4.49, "c": 11.07}, "sites": [["Ca", "2d", "1/3", "2/3", 0.335], ["Sn", "1a", 0, 0, 0], ["Te", "1b", 0, 0, 0.5], ["Te", "2d", "1/3", "2/3", 0.8316]], "relaxed_in": "r²SCAN+rVV10", "starting_structure": "a calculated one from the Open Quantum Materials Database"}, "values": {"r²SCAN_gap_without_the_coupling_eV": 1.55, "r²SCAN_gap_with_the_coupling_eV": 1.37, "valence_top_at": "A", "conduction_bottom_at": "A", "valence_spin_splitting_meV": 0, "valence_spin_splitting_coefficient_α_eV_Å": 0, "conduction_spin_splitting_meV": 0, "conduction_spin_splitting_coefficient_α_eV_Å": 0}, "ground_state": {"method": "r²SCAN+rVV10", "program": "dft", "energy_above_hull_meV_per_atom": 35, "magnetic_order": "none"}, "notes_on_the_results": {"notes": ["Without the coupling, the valence edge at A has three levels within 939 meV. With it, the second pair of levels there lies 761 meV lower than the first, and the third 1.41 eV lower. The closest fit to one threefold level has a split-off energy of 795 meV. That doesn't count as a value, since levels so far apart may be unrelated, and fit by chance.", "Without the coupling, the conduction edge isn't a threefold level that lies clear of the other bands, so it gets no split-off energy.", "The remaining notes are on the crystal's structure and ground state.", "Another structure of this formula, one from Alexandria in space group Immm, lies 7 meV per atom below the crystal."]}, "run_times": {"this_property": ["r²SCAN single point, 2 runs (6 atoms): 6 s (50 k-points) and 8 s (243 k-points) on 4 vCPUs (AMD EPYC).", "r²SCAN single point with band energies, 2 runs (6 atoms, 50 k-points): 8 s (bands at 28 k-points) and 10 s (bands at 53 k-points) on 4 vCPUs (AMD EPYC).", "r²SCAN+SOC single point with band energies (6 atoms, 50 k-points, with a search for the band edges over many further k-points): 7 s on 16 vCPUs (AMD EPYC).", "Together these used 4.0 vCPU-minutes."]}}